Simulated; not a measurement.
{"formula": "FeAs4", "space_group": "C222_1", "property": "self-trapping of a carrier as a small polaron", "of": {"carrier": "hole"}, "method": {"name": "r²SCAN supercell at one k-point, searched from several distortions in PBEsol, with the carrier's self-interaction avoided by taking its energy from an orbital of the distorted, neutral cell and its forces from a run with a twentieth of it", "program": "VASP 6.6.1, with our DFT code for the permittivities", "known_error": "In 34 cases in oxides and halides, of which only three were free holes, it agreed with measurement on whether a carrier traps itself."}, "notes": ["The remaining notes are on the crystal's structure and ground state.", "r²SCAN puts the magnetic metals Cr, Fe and Co too low in energy beside many of their compounds, so one that has been made can seem unstable, most of all where that element is among its competing phases."], "caution": "The crystal's structure or ground state is in some doubt; see the notes after the results.", "values": {"trapping_energy_eV": 0.0}, "structure": {"cell": {"a": 5.389, "b": 10.97, "c": 5.931}, "sites": [["Fe", "4b", 0, 0.1787, 0.25], ["As", "8c", 0.1815, 0.1881, 0.6242], ["As", "8c", 0.2189, 0.4772, 0.7022]], "relaxed_in": "r²SCAN", "starting_structure": "a calculated one from the Alexandria database"}, "ground_state": {"method": "r²SCAN", "program": "our DFT code", "energy_above_hull_meV_per_atom": 30, "magnetic_order": "none"}, "notes_on_the_results": {"notes": ["The supercell has 60 atoms, and its images lie 11.0 Å apart. In that cell, at one mean-value k-point, away from Γ, VASP relaxed six starting distortions with PBEsol, in which none bound the hole, and then the likeliest of them with r²SCAN. In r²SCAN, at that k-point, the undistorted cell's highest filled orbital is 78% on Fe and 22% on As, counting only what lies within spheres about the atoms.", "No self-trapped hole was found. From the likeliest starting structure it spread too far to count as localised in both functionals, even when the forces that it exerts on the atoms were artificially increased. So the trapping energy is given as 0. A large polaron, wider than the cell, isn't ruled out.", "A starting distortion around a single atom was calculated for Fe and As. The ions of Fe are kept low-spin, and the method hasn't been tested on them.", "The remaining notes are on the crystal's structure and ground state.", "Another structure of this formula, one built by analogy with a form of FeP₄, in space group C2/c, lies 13 meV per atom below the crystal.", "At its size, the gap in r²SCAN is typically 20 to 40% too narrow, by our tests, and can be under half the real one."]}, "run_times": {"this_property": ["Our DFT code, r²SCAN single point (10 atoms, 72 k-points): 19 s on 4 vCPUs (Intel Xeon).", "Our DFT code, r²SCAN DFPT Γ-point phonons, permittivity and Born charges with their ground state (10 atoms, 240 k-points, further k-points of its own for the field's response): 72 s on 16 vCPUs (Intel Xeon)."]}}